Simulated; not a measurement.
{"formula": "Eu2GeS4", "space_group": "P2_1", "property": "relaxed structure and formation energy", "method": {"name": "r²SCAN", "program": "dft", "known_error": "On compounds other than oxides and halides in our tests, it missed measured formation enthalpies by 0.06 eV per atom and volumes by 1.6% on average. Its competing phases and elements may have used one too. Put on one zero, their energies agreed within 0.13 meV per atom in nine of ten, but about one magnetic run in fifty ended in another state."}, "notes": ["A learned potential took the relaxation's first steps, and DFT finished it. No distortion of lower symmetry was looked for, except any that an order of spins or orbitals brings, so the crystal may be unstable against one.", "The hull is built from a list of measured and predicted phases of these elements, in the same method. Most of those were relaxed by a learned potential and then loosely by DFT, which in a few left the potential's cell as it was.", "A label such as Eu1 counts that element's sites, in the structure's order.", "r²SCAN can make the volume of a compound of divalent Eu 5% too small.", "r²SCAN can choose the wrong magnetic order, or give one to a crystal that really has none."], "values": {"formation_energy_eV_per_atom": -1.595, "energy_above_hull_meV_per_atom": 0, "cohesive_energy_eV_per_atom": 4.46, "band_gap_eV": 0.35, "gap_is_direct": true, "least_direct_gap_eV": 0.35, "density_g_per_cm3": 4.87, "volume_Å3_per_atom": 24.61, "magnetic_order": "ferromagnetic", "kind_of_order_is_decided_in_this_method": true, "net_moment_μB_per_formula_unit": 14.0, "dimensions_of_bonding": 3, "is_polar": true, "nearest_neighbours_Å": {"Ge–S": 2.21, "Eu–S": 2.94}, "neighbours": {"Eu1 and Eu2": "7 S at 2.94 to 3.15 Å", "Ge": "4 S (1 at 2.21, 2 at 2.22 and 1 at 2.23 Å) [GeS₄ tetrahedron, angles 100 to 115°]", "S1 and S2": "1 Ge at 2.22 to 2.23 Å and 4 Eu at 2.97 to 3.10 Å", "S3 and S4": "1 Ge at 2.21 to 2.22 Å and 3 Eu at 2.94 to 3.15 Å"}, "shortest_distances_of_other_pairs_Å": {"Eu–Ge": 3.48}, "lowest_mixture_of_other_formulas": [{"formula": "EuGeS3", "space_group": "P-1", "share_of_atoms": 0.714, "formation_energy_eV_per_atom": -1.243, "structure_is_from": "the Materials Project"}, {"formula": "EuS", "space_group": "Fm-3m", "share_of_atoms": 0.286, "formation_energy_eV_per_atom": -2.456, "structure_is_from": "the Materials Project"}], "energy_above_that_mixture_meV_per_atom": -5}, "measured": ["Measured: density 4.889 g/cm³ (α, monoclinic, 298 K, calculated from X-ray cell).", "Measured on Eu2GeS4 (P21/m): volume 24.56 Å³/atom (diffraction)."], "structure": {"cell": {"a": 6.646, "b": 6.793, "c": 8.025, "beta": 107.98}, "sites": [["Eu", "2a", 0.2161, 0, 0.0519], ["Eu", "2a", 0.2605, 0.9899, 0.5655], ["Ge", "2a", 0.2344, 0.53, 0.8035], ["S", "2a", 0.011, 0.2647, 0.264], ["S", "2a", 0.0302, 0.2644, 0.7487], ["S", "2a", 0.4155, 0.5763, 0.0826], ["S", "2a", 0.4298, 0.5639, 0.6256]], "relaxed_in": "r²SCAN", "before_relaxation": {"source": "a calculated one from the Materials Project", "space_group": "P2_1", "cell": {"a": 6.652, "b": 6.795, "c": 8.032, "beta": 107.97}, "sites": [["Eu", "2a", 0.2162, 0, 0.0523], ["Eu", "2a", 0.2602, 0.9901, 0.565], ["Ge", "2a", 0.2346, 0.5311, 0.8036], ["S", "2a", 0.0108, 0.2655, 0.264], ["S", "2a", 0.0308, 0.2654, 0.749], ["S", "2a", 0.4153, 0.5766, 0.0822], ["S", "2a", 0.4295, 0.5641, 0.6256]]}}, "notes_on_the_results": {"notes": ["Through its 7 S, Eu1 shares faces with 2 Eu, edges with 2 Eu and 3 Ge, and corners with 8 Eu and 1 Ge. Through its 7 S, Eu2 shares faces with 2 Eu, edges with 2 Eu and 2 Ge, and corners with 8 Eu and 3 Ge. Through its 4 S, Ge shares edges with 5 Eu, and corners with 4 Eu.", "The formation energy is relative to distorted bcc Eu (antiferromagnetic in r²SCAN), diamond Ge and orthorhombic S₈.", "Another structure of this formula, one built by analogy with a form of Ca₂GeS₄, in space group Pnma, lies 1 meV per atom below the crystal, which counts as a tie, and its volume is about 12% larger.", "The relaxed crystal is itself among the listed phases, one from the Materials Project, and the Materials Project or the COD lists a sample in its space group.", "The band gap is direct, at the zone-boundary point k = (0.5, 0, 0). Both edges of the gap belong to the majority spin. r²SCAN puts europium's filled 4f states too high, so the real gap may be much wider than r²SCAN's. Here k is in the reciprocal axes of the conventional cell."]}, "run_times": {"relaxation_and_ground_state": ["r²SCAN single point (14 atoms, 30 k-points, spin-polarised): 32 s on 4 vCPUs (AMD EPYC).", "r²SCAN single point, 25 runs (spin-polarised): from 12 s (14 atoms, 60 k-points, light settings) to 61 s (28 atoms, 60 k-points) on 16 vCPUs (AMD EPYC), summing to 9.6 min.", "r²SCAN relaxation (14 atoms, 60 k-points, spin-polarised, 5 steps): 39 s on 16 vCPUs (AMD EPYC).", "r²SCAN single point with band energies, 3 runs (14 atoms, 120 k-points, spin-polarised): from 27 s (bands at 10 k-points) to 67 s (bands at 130 k-points) on 16 vCPUs (AMD EPYC), summing to 2.3 min.", "Together these used 3.4 vCPU-hours."]}}